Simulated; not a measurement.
{"formula": "Al2SbAs", "space_group": "P-4m2", "property": "relaxed structure and formation energy", "method": {"name": "r²SCAN+rVV10", "program": "dft", "known_error": "On compounds with a large volume per atom in our tests, it missed measured formation enthalpies by 0.06 eV per atom and volumes by 1.7% on average. Its competing phases and elements may have used one too. Put on one zero, their energies agreed within 0.13 meV per atom in nine of ten, but about one magnetic run in fifty ended in another state."}, "notes": ["A learned potential took the relaxation's first steps, and DFT finished it. No distortion of lower symmetry was looked for, except any that an order of spins or orbitals brings, so the crystal may be unstable against one.", "The values with spin–orbit coupling rest on a further run, with no atom moved. All the others leave it out.", "The hull is built from a list of measured and predicted phases of these elements, in the same method. Most of those were relaxed by a learned potential and then loosely by DFT, which in a few left the potential's cell as it was.", "The formation energy is relative to fcc Al, rhombohedral Sb and grey As.", "Our list of phases has no other structure of this formula, so none was compared.", "Without spin–orbit coupling, a narrow gap in r²SCAN+rVV10 of a compound of Sb, Te, Hg or Tl can be too wide as well as too narrow.", "With spin–orbit coupling a gap in r²SCAN+rVV10 is usually too narrow, so it needn't be nearer the real one than the gap without."], "values": {"formation_energy_eV_per_atom": -0.386, "energy_above_hull_meV_per_atom": 37, "cohesive_energy_eV_per_atom": 3.72, "band_gap_eV": 1.03, "gap_is_direct": true, "least_direct_gap_eV": 1.03, "density_g_per_cm3": 4.03, "volume_Å3_per_atom": 25.82, "magnetic_order": "none", "formation_energy_with_spin_orbit_eV_per_atom": -0.385, "band_gap_with_spin_orbit_eV": 0.86, "least_direct_gap_with_spin_orbit_eV": 0.86, "dimensions_of_bonding": 3, "is_polar": false, "nearest_neighbours_Å": {"Al–As": 2.5, "Al–Sb": 2.63}, "neighbours": {"Al": "2 As at 2.50 Å and 2 Sb at 2.63 Å", "Sb": "4 Al at 2.63 Å [tetrahedron, angles 105 to 112°]", "As": "4 Al at 2.50 Å [AsAl₄ tetrahedron, angles 107 to 114°]"}, "lowest_mixture_of_other_formulas": [{"formula": "AlAs", "space_group": "F-43m", "share_of_atoms": 0.5, "formation_energy_eV_per_atom": -0.608, "structure_is_from": "the Materials Project"}, {"formula": "AlSb", "space_group": "F-43m", "share_of_atoms": 0.5, "formation_energy_eV_per_atom": -0.238, "structure_is_from": "the Materials Project"}], "energy_above_that_mixture_meV_per_atom": 37}, "structure": {"cell": {"a": 4.177, "c": 5.92}, "sites": [["Al", "2g", 0, 0.5, 0.2692], ["Sb", "1a", 0, 0, 0], ["As", "1c", 0.5, 0.5, 0.5]], "relaxed_in": "r²SCAN+rVV10", "before_relaxation": {"source": "an ordered model of a disordered alloy, made by putting other elements into a structure from the Materials Project or the Crystallography Open Database and relaxing it with the learned potential PET-OMat", "space_group": "P-4m2", "cell": {"a": 4.23, "c": 5.985}, "sites": [["Al", "2g", 0, 0.5, 0.2689], ["Sb", "1a", 0, 0, 0], ["As", "1c", 0.5, 0.5, 0.5]]}}, "notes_on_the_results": {"notes": ["No moments survive from a start with parallel spins.", "The band gap is direct, at Γ."]}, "run_times": {"relaxation_and_ground_state": ["The learned potential PET-MAD, first guess at the structure, which DFT may not use (4 atoms): 11 s on 4 vCPUs (AMD EPYC).", "r²SCAN+rVV10 single point, 3 runs (4 atoms): from 4 s (64 k-points) to 6 s (392 k-points) on 4 vCPUs (AMD EPYC), summing to 15 s.", "r²SCAN+rVV10 relaxation (4 atoms, 96 k-points, 5 steps): 8 s on 4 vCPUs (AMD EPYC).", "r²SCAN+rVV10 single point with band energies, 2 runs (4 atoms, 96 k-points): 5 s (bands at 78 k-points) and 7 s (bands at 14 k-points) on 4 vCPUs (AMD EPYC).", "r²SCAN+rVV10+SOC single point with band energies (4 atoms, 64 k-points, bands at 10 k-points): 7 s on 4 vCPUs (AMD EPYC).", "r²SCAN+rVV10+SOC single point with band energies (4 atoms, 64 k-points, with a search for the band edges over many further k-points): 4 s on 16 vCPUs (AMD EPYC).", "Together these used 4.6 vCPU-minutes."]}}